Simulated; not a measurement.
{"material": "amorphous In₇₅Si₂₅ oxide", "family": "amorphous oxide semiconductors", "design": {"base": "In", "second": "Si", "second_percent": 25, "third": null, "third_percent": 0, "fourth": null, "fourth_percent": 0}, "nominal_atomic_percent": {"In": 28.57, "O": 61.9, "Si": 9.52}, "method": "One cell of this glass, which learned potentials quenched from the melt and DFT then relaxed. One cell's values scatter about the glass's. Springs kept the hot anions from pairing. So fast a quench leaves more disorder than a real glass has, and the composition may really crystallise or unmix. VASP then calculated the cells in r²SCAN+rVV10 at one k-point, without spin. A cell counts as relaxed if no force is over 0.15 eV/Å. A learned potential proposes how the ions follow a strain or a field, and directions in which it slides are pinned. That can leave one cell's modulus a fifth too high. The moduli are Voigt's averages, an upper bound. Neighbours are counted within 1.32 times the cation's usual distance to its three nearest anions, and their means are over the cations. The mean bond length averages each kind of bond's median. The formation energy is from the elements' crystals and molecules, whose runs had their own cutoff and k-meshes, with no correction. The electrons' responses are plain r²SCAN's. ε∞ is from our DFT code, by perturbation theory on a 3×3×3 mesh, with the cells as VASP had relaxed them. The ions' part of κ is VASP's, with Born charges from a finite field at one k-point. The spectrum is VASP's, of independent electrons on a 3×3×3 mesh, with the empty bands raised by HSE06's shift. Tauc's line is fitted where α is 30,000 to 200,000 per cm, and no gap is given where it ends well below the cells' lowest transitions. The index is at 633 nm, from our DFT code's ε∞, with that spectrum's dispersion.", "check_against_measurements": {"summary": "Against measurements on dense films and bulk glasses of oxides and oxynitrides, this method's mean error, and its root-mean-square error in a change, were: density 1% low and 5% (45 cases); Young's modulus 18% low and 21% (29 cases); index 1% high and 3% (34 cases); dielectric constant κ 3% low and 37% (76 cases); Tauc gap 13% low and 23% (31 cases, and 1 with no value). Over amorphous materials of all sorts, they were 1% high and 2% for 50 bond lengths, and 1% high and 13% for 53 coordination numbers. No formation energy or thermal conductivity was compared. Those cases had ε∞ from VASP's finite field at one k-point, so the index and κ with our DFT code's ε∞ haven't been compared with measurements.", "properties": {"density": {"bar": "met", "least_change_taken_as_resolved": "12%"}, "Young's modulus": {"bar": "missed, with an error in a change of 21% (23% among films), against a bar of 11% and 64% for predicting no change", "least_change_taken_as_resolved": "26%"}, "refractive index": {"bar": "missed, with an error in a change of 4.1% among films, against a bar of 3.5% and 19% for predicting no change", "least_change_taken_as_resolved": "7%"}, "dielectric constant κ": {"bar": "missed, with an error in a change of 37% (45% among films), against a bar of 15% and 90% for predicting no change", "least_change_taken_as_resolved": "57%"}, "mean bond length": {"bar": "missed, with an error in a change of 2.7% among films, against a bar of 2% and 22% for predicting no change", "least_change_taken_as_resolved": "4%"}, "mean coordination number": {"bar": "missed, with an error in a change of 13% (15% among films), against a bar of 10% and 69% for predicting no change", "least_change_taken_as_resolved": "17%"}}}, "atoms_in_the_cell": {"In": 28, "O": 60, "Si": 9}, "density_g_per_cm3": 5.522, "youngs_modulus_gpa": 87.356, "mean_coordination": 5.054, "mean_bond_length_angstrom": 2.048, "formation_energy_ev_per_atom": -2.092, "static_dielectric_constant": 10.79, "refractive_index": 1.931, "bulk_modulus_gpa": 86.348, "shear_modulus_gpa": 32.806, "electronic_dielectric_constant": 3.595, "hse06_gap_between_levels_at_gamma_ev": 2.938, "failures": [], "structure_from_the_learned_potential": {"cubic_cell_side_angstrom": 11.036, "positions_angstrom": {"In": [[10.508, 3.39, 8.654], [6.871, 5.926, 1.424], [2.193, 2.457, 6.292], [8.159, 5.568, 7.82], [7.743, 0.544, 3.882], [5.053, 9.599, 6.533], [3.099, 1.2, 1.745], [2.219, 0.183, 10.082], [0.484, 2.474, 0.444], [5.271, 1.869, 6.763], [0.424, 0.218, 4.525], [5.378, 0.039, 9.927], [7.215, 7.988, 4.313], [0.954, 5.981, 10.781], [3.785, 8.482, 1.161], [3.321, 4.849, 1.051], [6.168, 2.657, 1.103], [0.128, 0.252, 7.853], [8.708, 0.225, 10.635], [2.827, 8.066, 9.133], [10.625, 8.405, 8.918], [0.963, 7.435, 3.346], [5.111, 6.486, 6.838], [9.832, 2.957, 5.489], [6.976, 9.257, 1.138], [8.176, 0.042, 7.286], [1.186, 4.227, 3.286], [0.728, 5.95, 6.788]], "O": [[2.929, 6.981, 11.015], [8.962, 7.847, 5.293], [8.397, 3.908, 9.137], [8.508, 4.026, 4.481], [5.303, 4.625, 1.214], [1.325, 9.726, 8.886], [5.899, 3.886, 4.355], [9.58, 10.342, 8.959], [9.413, 1.978, 0.422], [6.729, 0.27, 0.491], [7.139, 6.062, 3.517], [3.376, 4.402, 3.524], [3.529, 2.651, 7.942], [1.459, 4.058, 7.658], [3.7, 5.277, 7.585], [9.981, 4.791, 7.052], [3.738, 9.59, 10.353], [10.404, 3.323, 2.317], [4.007, 10.278, 4.947], [2.13, 3.128, 1.593], [7.775, 2.018, 2.451], [5.649, 7.729, 1.581], [2.724, 8.537, 3.089], [7.966, 4.119, 1.19], [0.715, 1.664, 9.334], [3.949, 8.13, 7.496], [9.161, 9.662, 0.889], [4.194, 10.353, 2.199], [0.966, 5.88, 4.725], [6.96, 5.565, 6.083], [2.152, 0.184, 3.436], [7.653, 1.206, 8.964], [9.804, 1.876, 7.272], [1.493, 5.803, 1.856], [2.781, 4.401, 10.022], [6.599, 3.186, 7.515], [4.94, 0.155, 7.897], [3.879, 1.242, 10.807], [1.262, 0.561, 0.832], [10.753, 7.735, 10.913], [4.767, 2.215, 2.663], [11.028, 7.944, 6.85], [6.788, 9.153, 9.952], [6.074, 2.809, 10.12], [6.836, 0.638, 5.764], [6.43, 6.794, 8.486], [9.855, 10.222, 6.316], [8.74, 7.507, 8.681], [7.082, 9.223, 7.401], [1.449, 0.554, 6.326], [10.207, 7.652, 2.437], [0.232, 9.132, 4.515], [3.99, 2.403, 5.189], [9.664, 1.138, 4.345], [8.196, 7.351, 0.766], [1.13, 6.768, 8.793], [0.788, 2.892, 4.842], [10.96, 4.242, 10.477], [7.295, 9.713, 3.196], [5.503, 7.888, 5.36]], "Si": [[3.305, 10.038, 3.562], [8.953, 2.95, 1.718], [7.17, 4.855, 4.621], [7.182, 2.813, 8.975], [7.24, 8.22, 8.698], [2.99, 4.128, 8.456], [9.636, 8.083, 1.027], [10.202, 8.74, 5.698], [4.471, 3.295, 3.881]]}}, "structure_relaxed_by_dft": {"cubic_cell_side_angstrom": 11.001, "positions_angstrom": {"In": [[10.471, 3.383, 8.635], [6.85, 5.9, 1.383], [2.169, 2.427, 6.287], [8.142, 5.563, 7.758], [7.657, 0.58, 3.843], [5.025, 9.556, 6.502], [3.113, 1.185, 1.749], [2.307, 0.227, 9.994], [0.515, 2.452, 0.434], [5.23, 1.836, 6.736], [0.386, 0.226, 4.504], [5.411, 0.012, 9.877], [7.176, 7.951, 4.309], [0.949, 5.959, 10.772], [3.759, 8.455, 1.184], [3.328, 4.84, 1.079], [6.127, 2.607, 1.046], [0.129, 0.236, 7.851], [8.686, 0.22, 10.616], [2.831, 8.041, 9.122], [10.608, 8.377, 8.901], [0.955, 7.404, 3.351], [5.064, 6.457, 6.803], [9.78, 2.953, 5.481], [6.943, 9.234, 1.161], [8.15, 0.066, 7.245], [1.196, 4.2, 3.288], [0.763, 5.927, 6.782]], "O": [[2.925, 6.957, 10.996], [8.907, 7.799, 5.322], [8.376, 3.895, 9.071], [8.53, 4.076, 4.442], [5.3, 4.581, 1.213], [1.343, 9.702, 8.877], [5.919, 3.831, 4.347], [9.544, 10.304, 8.948], [9.404, 1.978, 0.393], [6.717, 0.296, 0.519], [7.09, 6.044, 3.475], [3.404, 4.416, 3.499], [3.519, 2.62, 7.94], [1.44, 4.022, 7.653], [3.65, 5.256, 7.569], [9.962, 4.778, 7.016], [3.761, 9.561, 10.33], [10.396, 3.306, 2.301], [4.001, 10.319, 4.95], [2.142, 3.108, 1.609], [7.747, 2.058, 2.421], [5.62, 7.688, 1.558], [2.725, 8.502, 3.126], [7.981, 4.144, 1.119], [0.763, 1.676, 9.283], [3.895, 8.095, 7.449], [9.15, 9.65, 0.937], [4.193, 10.311, 2.216], [1.001, 5.845, 4.729], [6.925, 5.568, 6.046], [2.118, 0.177, 3.418], [7.554, 1.185, 8.946], [9.743, 1.85, 7.268], [1.491, 5.791, 1.875], [2.757, 4.371, 10.024], [6.597, 3.158, 7.423], [4.857, 0.133, 7.88], [3.964, 1.254, 10.802], [1.318, 0.539, 0.782], [10.733, 7.723, 10.903], [4.771, 2.186, 2.669], [0.012, 7.917, 6.831], [6.789, 9.151, 9.927], [6.033, 2.901, 10.043], [6.776, 0.625, 5.738], [6.39, 6.786, 8.454], [9.82, 10.185, 6.303], [8.717, 7.485, 8.647], [7.044, 9.213, 7.375], [1.428, 0.527, 6.305], [10.145, 7.568, 2.456], [0.205, 9.099, 4.485], [3.953, 2.423, 5.178], [9.58, 1.137, 4.342], [8.161, 7.35, 0.744], [1.13, 6.736, 8.783], [0.773, 2.853, 4.827], [10.917, 4.229, 10.459], [7.26, 9.685, 3.207], [5.434, 7.852, 5.31]], "Si": [[3.288, 10.015, 3.578], [8.938, 2.973, 1.681], [7.156, 4.848, 4.588], [7.145, 2.82, 8.91], [7.217, 8.202, 8.667], [2.968, 4.094, 8.457], [9.606, 8.06, 1.048], [10.162, 8.7, 5.686], [4.477, 3.284, 3.868]]}}, "run_times": ["r²SCAN response to a field in our DFT code, 4 runs (97 to 100 atoms): 25 to 29 s each on one H100."]}